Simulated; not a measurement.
{"fragment": "Al(N(CH3)2)3", "formula": "AlC6H18N3", "face": "NiAl(110)", "about": "Part of a network of reactions for the thermal atomic layer deposition of NiAl on itself. The slab was cut from the crystal at rev-vdW-DF2's lattice (a = 2.881 Å), and is 6.2 Å thick, with its lowest 50% of atoms held and Al and Ni outermost. In rev-vdW-DF2 it had the lowest surface energy of 8 endings of 5 low-index faces that aren't polar, each in its smallest cell, at chemical potentials midway between those of the film's equilibria with its two neighbouring solids. In rev-vdW-DF2's tests of this slab with Cl, CO and an adatom, a finer k-mesh than the energies' moved an energy of adsorption by up to 0.02 eV (1.2%), a wider cell (where the site was the same) by 0.01 eV (1.1%), and more held layers by 0.04 eV (2.9%), where the percentages are of those energies' mean size.", "method": "Plane-wave PAW DFT. rev-vdW-DF2 made the structures and vibrations, from starts that learned potentials proposed, and r²SCAN+rVV10, optB88-vdW and RPBE are single points on those structures. optB88-vdW is close kin to rev-vdW-DF2, so their agreement shows little, and RPBE has no dispersion, so it binds large fragments too weakly. A star marks what is adsorbed. Each fragment is alone in its cell on a clean face, where a film that grows is crowded and rough. Energies are electronic, with no zero-point energy unless they say so. The slab is Al56Ni56, with its lowest 56 atoms held, in a cell of 1.64 nm² by 25 Å, with a dipole correction. Its k-mesh is 2×2 shifted for structures and 3×3 for energies, which are extrapolated from a Gaussian smearing of 0.2 eV. Each energy had a search for lower electronic states. rev-vdW-DF2's also tested for a magnet, and the other methods have spin only where it found one. Free molecules and solids were relaxed in rev-vdW-DF2 too, in cells and meshes of their own, and each method has one cutoff for them and the slab. Atoms count as bonded within 1.22 times the sum of their covalent radii plus 0.1 Å, and hollows of different stacking aren't told apart. Wavenumbers are with the slab held still, so by the reduced mass the stretch of a bond to one of its atoms is too low, by up to about half where that atom is much the lighter.", "search": "The learned potential PET-MAD relaxed 112 starts, which were made by bringing the free molecule down onto the face, and as that could put its centre on the slab, 72 more that were docked. It then tried 96 changes to the lowest. Another learned potential relaxed 144 more starts. DFT relaxed 3 of the proposed structures.", "known_errors": ["Against 9 binding energies of H, O and small molecules on Ru, Rh and Ir, derived from measurements, the mean absolute error was 0.33 eV (29% of the mean size) in rev-vdW-DF2, 0.49 (43%) in r²SCAN+rVV10, 0.33 (29%) in optB88-vdW and 0.29 (25%) in RPBE. In rev-vdW-DF2, all of them were too strong. RPBE's error is mostly that of NH₃ and two alkanes, which it binds too weakly or not at all. In rev-vdW-DF2, 7 differences between them of over 0.2 eV (0.61 on average) were 25% off, and 100% had the right sign. So rev-vdW-DF2 missed our pass mark (0.2 eV and 25%, with differences under 50% off and 85% right in sign). Trends between faces are barely tested. No measured case had a halogen, a precursor or a large ligand, or was on Mo or a compound.", "In all 26 whole reactions that were checked against tabulated enthalpies (of metal halides, carbonyls and RuO₄), all four methods put the way from the gaseous precursor to the film too far uphill, by a mean 1.6 to 1.9 eV a molecule (47% to 57% of the mean size). Their spread doesn't show this error, and how it's shared among the steps is unknown.", "A random 75 early fragments were searched again, about three times as hard and from another seed. In rev-vdW-DF2 that found a state over 0.1 eV lower (3% of a mean formation energy) in 6 of them, by at most 0.8 eV. The larger ones among them had had about 50 to 65 starts on PET-MAD, where later ones have 112."], "adsorption_energy_eV": {"reaction": "Al(N(CH3)2)3(g) → Al(N(CH3)2)3*", "rev-vdW-DF2": -2.57, "r²SCAN+rVV10": -2.76, "optB88-vdW": -2.69, "RPBE": -0.75, "range": "2.01 eV, 92% of their mean size (0.19 eV without RPBE)", "signs": "agree"}, "formation_energy_eV": {"reaction": "Al(solid) + 6 CH4(g) + 3 NH3(g) → Al(N(CH3)2)3* + 7.5 H2(g)", "rev-vdW-DF2": 2.4, "r²SCAN+rVV10": 2.96, "optB88-vdW": 1.94, "RPBE": 5.71, "range": "3.77 eV, 116% of their mean size (1.02 eV without RPBE)", "signs": "agree"}, "desorption": {"about": "Whole, by detailed balance with an ideal gas, assuming that every collision sticks with no barrier, on 15 sites a nm². It may react sooner. The adsorbate's atoms vibrate harmonically on a rigid slab, with imaginary modes and those under 50 cm⁻¹ raised to that, which understates the entropy of what is loosely bound.", "°C": [200, 300, 400], "rev-vdW-DF2_zero_point_change_on_adsorbing_eV": 0.04, "free_energy_of_adsorption_at_10_Pa_eV": {"rev-vdW-DF2": [-1.04, -0.73, -0.42], "r²SCAN+rVV10": [-1.23, -0.92, -0.61], "optB88-vdW": [-1.16, -0.85, -0.55]}, "log10_rate_constant_per_s": {"rev-vdW-DF2": [-7.2, -2.6, 0.6], "r²SCAN+rVV10": [-9.3, -4.3, -0.9], "optB88-vdW": [-8.6, -3.7, -0.4], "range": [2.1, 1.7, 1.5]}, "unbound_at_this_structure_or_too_weakly_bound_for_a_rate_in": ["RPBE"]}, "in_rev-vdW-DF2": {"bonded": "Al to 2 Al and 1 Ni; N to 1 Al (×2)", "bonds_to_the_slab_Å": {"Al1–Ni(s)": [2.39], "Al1–Al(s)": [2.93, 2.93], "N6–Al(s)": [2.05], "N24–Al(s)": [2.05]}, "own_bonds_Å": {"Al1–N6": 2.0, "C2–N6": 1.49, "N6–C7": 1.48, "Al1–N15": 1.82, "C11–N15": 1.45, "N15–C16": 1.44, "Al1–N24": 2.0, "C20–N24": 1.49, "N24–C25": 1.48}, "bader_charge_e": -0.28, "bader_charges_e": {"Al1": 2.27, "C2": 0.29, "N6": -1.47, "C7": 0.29, "C11": 0.35, "N15": -1.38, "C16": 0.36, "C20": 0.29, "N24": -1.47, "C25": 0.29}, "work_function_eV": {"clean": 4.87, "with_it": 4.19}, "d_band_centre_of_the_bonded_atoms_when_clean_eV": -1.54, "largest_move_of_a_slab_atom_Å": 0.34, "wavenumbers_cm-1": "49 66 69 73 90 129 140 162 169 194 200 207 208 226 236 246 258 264 266 273 292 340 349 358 378 429 459 483 498 601 871 876 966 1012 1015 1053 1073 1073 1076 1081 1086 1117 1133 1136 1157 1195 1197 1246 1378 1382 1387 1397 1403 1409 1409 1412 1415 1417 1427 1432 1433 1447 1447 1450 1460 1467 2813 2827 2836 2850 2890 2894 2901 2905 2907 2941 2944 2947 2966 2968 2995 2999 3000 3008", "poses_and_their_eV_above_it_on_the_structures_mesh": [["Al to 2 Al and 1 Ni; N to 1 Al (×2)", 0.0], ["Al to 2 Al and 1 Ni; N to 1 Al (×2)", 0.14]], "structure_Å": "Al1 0.00 0.00 2.14; C2 1.73 -2.12 3.04; H3 1.56 -1.99 4.12; H4 0.90 -2.72 2.64; H5 2.66 -2.69 2.90; N6 1.82 -0.80 2.36; C7 2.90 -0.05 3.02; H8 3.08 0.91 2.52; H9 2.66 0.15 4.08; H10 3.85 -0.62 2.99; C11 -0.72 -0.50 4.81; H12 -0.51 -1.44 5.36; H13 0.17 0.14 4.90; H14 -1.55 0.01 5.36; N15 -1.06 -0.74 3.42; C16 -2.23 -1.58 3.30; H17 -3.13 -1.12 3.78; H18 -2.48 -1.76 2.24; H19 -2.09 -2.57 3.78; C20 -1.40 2.36 3.04; H21 -1.61 3.43 2.90; H22 -2.25 1.78 2.64; H23 -1.33 2.15 4.13; N24 -0.14 1.98 2.36; C25 0.95 2.74 3.01; H26 0.75 3.83 2.98; H27 1.06 2.45 4.07; H28 1.91 2.57 2.50; Al(s) 2.08 -1.01 0.34; Al(s) -0.25 2.30 0.34; Ni(s) -0.28 -0.20 -0.22"}, "run_times": ["a search for a fragment's poses with the learned potential PET-MAD (140 atoms): 2,565 s on 16 vCPUs (AMD EPYC).", "relaxations with a learned potential, and not DFT (140 atoms): 52 s on one shared H100.", "rev-vdW-DF2 relaxation of a slab, 4 runs (112 to 140 atoms): 39 to 292 s each on 16 vCPUs (AMD EPYC, Intel Xeon).", "rev-vdW-DF2 single point on a slab, with a search for lower electronic states, 3 runs (112 to 140 atoms): 30 to 441 s each on 16 vCPUs (AMD EPYC).", "r²SCAN+rVV10 single point on a slab, with a search for lower electronic states, 2 runs (112 to 140 atoms): 181 to 616 s each on 16 vCPUs (AMD EPYC, Intel Xeon).", "optB88-vdW single point on a slab, with a search for lower electronic states, 2 runs (112 to 140 atoms): 49 to 121 s each on 16 vCPUs (AMD EPYC).", "RPBE single point on a slab, with a search for lower electronic states, 2 runs (112 to 140 atoms): 39 to 89 s each on 16 vCPUs (AMD EPYC).", "rev-vdW-DF2 force constants of an adsorbate by finite differences in the DFT code, 5 runs (140 atoms): 1,118 to 1,520 s each on 16 vCPUs (AMD EPYC)."]}